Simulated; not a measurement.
{"formula": "TaRu3", "space_group": "P-6m2", "property": "shifts of the vibrations at Γ with pressure", "method": {"name": "harmonic modes at Γ, from force constants by perturbation theory in r²SCAN, in cells with 2% less and more volume, with the shape and atoms relaxed", "program": "The DFT code, with our own scripts for the modes and their slopes", "known_error": "In our only test on a metal, Sb, the slope was nearly twice the measured one, while in 14 insulators without moments, half of 62 measured slopes, all under 10 cm⁻¹ per GPa, were met within 0.4."}, "notes": ["A Grüneisen parameter is −d ln ν/d ln V, and a slope is that times the frequency over the bulk modulus, both at zero pressure and 0 K.", "Under 50 cm⁻¹ neither a Grüneisen parameter nor a slope counts as a value, since a small error in the forces can change them much.", "In our tests, two codes' Grüneisen parameters differed by up to 0.15 for lines above 170 cm⁻¹, and mostly by up to 0.4 for those from 90 to 150, and none under 90 was compared. For a line near 90 cm⁻¹ that pressure softens fast, they were −5.9 and −4.4.", "The k-points can move a metal's low modes far: in our tests a denser mesh raised one by half in one metal, and made a large imaginary one real in another.", "The values leave out spin–orbit coupling."], "caution": "Some of these results are doubtful; see the notes after them.", "structure": {"cell": {"a": 2.754, "c": 8.909}, "sites": [["Ta", "1a", 0, 0, 0], ["Ru", "1b", 0, 0, 0.5], ["Ru", "2h", "1/3", "2/3", 0.2661]], "relaxed_in": "r²SCAN", "starting_structure": "an ordered model of a disordered alloy, made by putting other elements into a structure from the Materials Project or the Crystallography Open Database and relaxing it with the learned potential PET-OMat"}, "values": {"highest_mode_slope_cm-1_per_GPa": 1.8, "highest_mode_gruneisen_parameter": 2.13, "least_gruneisen_parameter_of_modes_from_50_cm-1": 0.99, "modes": [{"frequency_cm-1": 36, "symmetry": "E′", "allowed_in": "Raman and infrared", "gruneisen_parameter": null, "slope_cm-1_per_GPa": null, "kinetic_energy_and_motion": "Ta 63%, Ru 37%"}, {"frequency_cm-1": 88, "symmetry": "E″", "allowed_in": "Raman", "gruneisen_parameter": 1.0, "slope_cm-1_per_GPa": 0.3, "kinetic_energy_and_motion": "Ru 100%"}, {"frequency_cm-1": 177, "symmetry": "A2″", "allowed_in": "infrared", "gruneisen_parameter": 2.31, "slope_cm-1_per_GPa": 1.4, "kinetic_energy_and_motion": "Ta 63%, Ru 37%"}, {"frequency_cm-1": 192, "symmetry": "E′", "allowed_in": "Raman and infrared", "gruneisen_parameter": 0.99, "slope_cm-1_per_GPa": 0.7, "kinetic_energy_and_motion": "Ru 100%"}, {"frequency_cm-1": 195, "symmetry": "A1′", "allowed_in": "Raman", "gruneisen_parameter": 1.94, "slope_cm-1_per_GPa": 1.3, "kinetic_energy_and_motion": "Ru 100%"}, {"frequency_cm-1": 244, "symmetry": "A2″", "allowed_in": "infrared", "gruneisen_parameter": 2.13, "slope_cm-1_per_GPa": 1.8, "kinetic_energy_and_motion": "Ru 100%"}], "bulk_modulus_GPa": 283, "percent_change_of_axes_for_1_percent_of_volume": {"a": 0.35, "c": 0.31}}, "ground_state": {"method": "r²SCAN", "program": "dft", "energy_above_hull_meV_per_atom": 311, "magnetic_order": "none"}, "notes_on_the_results": {"notes": ["If it's really a metal, free electrons largely hide the infrared lines.", "A separate calculation of its harmonic spectrum, by frozen waves, found no imaginary mode at its own wavevectors.", "The remaining notes are on the crystal's structure and ground state.", "Another structure of this formula, one from the Materials Project in space group Pm-3m, lies 246 meV per atom below the crystal."]}, "run_times": {"this_property": ["r²SCAN relaxation in a fixed cell, 2 runs (4 atoms, 4,608 k-points): 15 s (1 step) and 21 s (3 steps) on 4 vCPUs (AMD EPYC 9R45).", "r²SCAN relaxation in a fixed cell (4 atoms, 4,608 k-points, 3 steps): 3 s on one H100 GPU.", "r²SCAN relaxation in a fixed cell, 2 runs (4 atoms, 4,608 k-points): 10 s (1 step) and 12 s (3 steps) on 16 vCPUs (AMD EPYC).", "r²SCAN DFPT Γ-point phonons with their ground state, 3 runs (4 atoms, 4,608 k-points): 3.9 to 5.5 min each on 16 vCPUs (AMD EPYC), summing to 15 min.", "Together these used 4.0 vCPU-hours and 3 s of an H100."]}}